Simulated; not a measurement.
{"formula": "BaSrZn2O2Se2", "space_group": "P3m1", "property": "lattice thermal conductivity", "of": {"temperature_K": 300}, "method": {"name": "the phonons' Boltzmann equation with three-phonon, four-phonon and isotope scattering, and wave-like tunnelling between branches, on forces from r²SCAN", "program": "The DFT code, phono3py 4.13 and FourPhonon 1.3, with our own scripts for the force constants", "known_error": "In our test of r²SCAN near 300 K on 44 crystals that are bonded in three dimensions, it lay typically 13% above single crystals' measured values and 50% above polycrystals', and one in ten was off by a factor of 2."}, "notes": ["Ba and Sr are ordered here on sites with like surroundings, over which a real sample may mix them at random. The conductivity is the ordered model's. Scattering by disorder is left out, so the disordered alloy's may be several times lower, above all where it mixes unlike masses.", "The conductivity is a mean over directions, for the perfect lattice as it is at 0 K, whether or not that survives to this temperature.", "The force constants were fitted to the forces in 170 randomly displaced supercells, with Born charges found by perturbation theory with r²SCAN.", "The strongest bonds set the cubic forces' share, which says little of a loosely held atom.", "The carriers' medians are weighted by the heat that each mode carries, and that of the free path needn't be the product of the other two. These medians follow whichever modes still carry the heat, so more scattering can raise them.", "Branches are counted from the lowest at each wavevector.", "The phonons' mesh has 1,445 wavevectors, and a listed mode's share of the heat is that of all its equivalent wavevectors together. The modes nearest Γ also stand for the longer waves that the mesh misses, so their shares, and those of the lowest frequencies, depend on the mesh.", "Tunnelling between branches is in the conductivity, and is left out of the shares of the heat and of the medians.", "An element's sites are numbered in the order in which the structure lists them.", "Wavevectors q are in the reciprocal axes of the conventional cell.", "The remaining notes are on the crystal's structure and ground state.", "The gap in r²SCAN is typically 20 to 30% too narrow, by our tests."], "values": {"conductivity_W_per_m_K": 3.6, "conductivity_by_axis_W_per_m_K": {"a": 4.3, "b": 4.3, "c": 2.2}, "isotopically_pure_conductivity_W_per_m_K": 3.6, "conductivity_in_100_nm_grains_W_per_m_K": 2.6, "conductivity_by_axis_within_one_100_nm_grain_W_per_m_K": {"a": 3.2, "b": 3.2, "c": 1.4}, "frequency_below_which_heat_is_carried_in_100_nm_grains_cm-1": {"50%": 67, "90%": 147}, "percent_of_heat_by_the_lowest_three_branches_in_100_nm_grains": 44, "lattice_thermal_diffusivity_mm2_per_s": 2.1, "isochoric_heat_capacity_MJ_per_m3_K": 1.73, "heat_carriers": {"median_free_path_nm": 15, "median_speed_km_per_s": 1.9, "median_lifetime_ps": 8.9, "percent_of_heat_capacity_that_carries_half_the_heat": 2.9}, "frequency_below_which_heat_is_carried_cm-1": {"50%": 55, "90%": 135}, "percent_of_heat_by_frequency_cm-1": {"0 to 50": 46, "50 to 100": 33, "100 to 150": 13, "150 to 200": 2, "200 to 250": 0, "250 to 300": 0, "300 to 350": 2, "over 350": 4}, "percent_of_heat_by_branch": {"1": 17, "2": 19, "3": 19, "4": 6, "5": 8, "6": 4, "7 to 24": 27}, "modes_that_carry_the_most_heat": [{"branch": 3, "at": "q = (1/17, 0, 0)", "equivalent_wavevectors": 6, "frequency_cm-1": 24, "speed_km_per_s": 4.3, "lifetime_ps": 56, "percent_of_heat": 5.2}, {"branch": 1, "at": "q = (1/17, 0, 0)", "equivalent_wavevectors": 6, "frequency_cm-1": 12, "speed_km_per_s": 2.2, "lifetime_ps": 170, "percent_of_heat": 4.0}, {"branch": 3, "at": "q = (0, 0, 1/5)", "equivalent_wavevectors": 2, "frequency_cm-1": 22, "speed_km_per_s": 4.0, "lifetime_ps": 67, "percent_of_heat": 2.0}, {"branch": 2, "at": "q = (0, 1/17, 1/5)", "equivalent_wavevectors": 6, "frequency_cm-1": 18, "speed_km_per_s": 2.3, "lifetime_ps": 77, "percent_of_heat": 1.9}, {"branch": 2, "at": "q = (1/17, 0, 0)", "equivalent_wavevectors": 6, "frequency_cm-1": 13, "speed_km_per_s": 2.4, "lifetime_ps": 59, "percent_of_heat": 1.7}, {"branch": 1, "at": "q = (1/17, 0, 1/5)", "equivalent_wavevectors": 6, "frequency_cm-1": 18, "speed_km_per_s": 2.2, "lifetime_ps": 76, "percent_of_heat": 1.7}, {"branch": 3, "at": "q = (0, 1/17, 1/5)", "equivalent_wavevectors": 6, "frequency_cm-1": 33, "speed_km_per_s": 4.2, "lifetime_ps": 19, "percent_of_heat": 1.5}, {"branch": 3, "at": "q = (1/17, 0, 1/5)", "equivalent_wavevectors": 6, "frequency_cm-1": 32, "speed_km_per_s": 4.0, "lifetime_ps": 19, "percent_of_heat": 1.4}], "heat_capacity_weighted_anharmonic_linewidth_percent_of_frequency": 1.7, "cubic_forces_at_classical_thermal_displacements_percent_of_harmonic": 22, "four_phonon_percent_of_heat_carrying_phonons_scattering": 9, "tunnelling_percent_of_conductivity": 2}, "structure": {"cell": {"a": 4.091, "c": 12.048}, "sites": [["Ba", "1a", 0, 0, 0], ["Sr", "1b", "1/3", "2/3", 0.4996], ["Zn", "1c", "2/3", "1/3", 0.2891], ["Zn", "1c", "2/3", "1/3", 0.7716], ["O", "1c", "2/3", "1/3", 0.4456], ["O", "1c", "2/3", "1/3", 0.9285], ["Se", "1a", 0, 0, 0.6974], ["Se", "1b", "1/3", "2/3", 0.2145]], "relaxed_in": "r²SCAN", "starting_structure": "a calculated one from the Open Quantum Materials Database"}, "ground_state": {"method": "r²SCAN", "program": "dft", "energy_above_hull_meV_per_atom": 24, "magnetic_order": "none"}, "notes_on_the_results": {"notes": ["The conductivity would be 11% higher without four-phonon scattering, and 5% lower in the relaxation-time approximation.", "Our own correction for the longest sound waves, which phono3py's mesh samples poorly, gives 9% of the conductivity.", "The grains' walls are taken to scatter every phonon. The conductivity in grains includes 0.09 W/(m K) of tunnelling, which was calculated again with the walls' scattering added to the modes' widths. The values by axis within one grain include tunnelling.", "By the fitted force constants, the lowest optical mode at Γ is 49 cm⁻¹, moving the atoms mostly perpendicular to c, with 28% of its kinetic energy on Zn (19% on Zn1), 25% on Se (17% on Se2), 25% on Ba and 16% on Sr; and the lowest mode of the waves that double the cell, at A, is 30 cm⁻¹, moving the atoms mostly perpendicular to c, with 48% of its kinetic energy on Ba, 24% on Se (23% on Se1) and 22% on Zn (21% on Zn2). Under 40 cm⁻¹ the fit can be off by tens of cm⁻¹, and can hide a weak instability. A mode can be low because its atoms are heavy, so these shares needn't show which atom is held most loosely.", "A separate calculation of its harmonic spectrum, by frozen waves, found no imaginary mode at its own wavevectors."]}, "run_times": {"this_property": ["Drawing of randomly displaced supercells: 1 s on 4 vCPUs (AMD EPYC).", "r²SCAN single point, 172 runs: from 8 s (24 atoms, 4 k-points) to 29 s (32 atoms, 6 k-points) on 4 vCPUs (AMD EPYC), summing to 41 min.", "r²SCAN single point, 2 runs (40 atoms, 10 k-points): 11 to 12 s each on 16 vCPUs (AMD EPYC).", "r²SCAN DFPT permittivity and Born charges with their ground state (8 atoms, 144 k-points, further k-points of its own for the field's response): 32 s on 16 vCPUs (AMD EPYC).", "phono3py and FourPhonon, phonon Boltzmann transport with three-phonon scattering and randomly sampled four-phonon processes, after a fit of force constants to given forces (8 atoms, 1,445 three-phonon q-points): 4.7 min on 16 vCPUs (AMD EPYC).", "Together these used 4.2 vCPU-hours."]}}